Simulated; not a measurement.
{"film": "amorphous In–Ga–Zn oxide (In:Ga:Zn = 3:2:1)", "defect": "one H in an oxygen vacancy", "method": "Plane-wave PAW DFT in VASP 6.6.1, with the potentials In_d, Ga_d_GW, Zn, O and H, at 450 eV, in a periodic amorphous cell of about 72 metal atoms, made self-consistent at the one k-point (¼, ¼, ¼). Each run begins with a rough one in PBEsol, which in a charged cell gives a BRMIX warning, as it starts from neutral atoms. Every run is a single point at a structure that r²SCAN relaxed in our DFT code, in a cell that a learned potential had quenched. A defect's structure is a minimum from a search about one site. It needn't be the lowest there, nor its charge the stable one. The cell has one defect for about 100 O, and a uniform background cancels any charge. Its O are matched to the perfect film's by the least movement, which also names any vacant site, and a distance from the defect is from the nearest of that site and its H. r²SCAN and LAK are meta-GGAs, and HSE06 is a screened hybrid. A shift is a core electron's binding energy, as XPS sees it, less its element's mean in the perfect cell. An initial-state shift has no hole, and is that of the depth of r²SCAN's 1s level, for the metals too. A shift with the hole comes from the cost in total energy of taking an electron from one atom's O 1s, In 3d, Ga 2p or Zn 2p shell and out of the cell, while the valence electrons relax, without spin, and the atoms and the other core electrons are held. That cost less the 1s level's depth is set against its mean over eight O, or two atoms of that metal, drawn at random from the perfect cell, and the difference is added to the initial-state shift. A defect's cell is aligned with the perfect one on the levels of the half of the atoms that lie furthest from the defect. The atoms described are any hydroxyl's O, the nearest metal to any H on metal and, where electrons are trapped, the nearby metal or pair of metals whose spheres gain most s electrons in r²SCAN. Beside an H, those must also match the metals that hold the electrons in our DFT code. If that leaves no O or no metal, the most changed one is added, which is that within 4 Å whose 1s level the defect moves most, up or down. In, Ga and Zn count as bonded to O within 2.65, 2.35 and 2.5 Å, and to H within 2.45, 2.2 and 2.25, and H to O within 1.3.", "film's_making": "The film is modelled by 8 cubic, periodic and stoichiometric cells of 174 atoms, with no surface and no hydrogen of their own. A learned potential cooled each from a melt, at 10 K/ps from 1,900 to 700 K, at no pressure. r²SCAN relaxed the cells to zero pressure, though a cube keeps a shear stress of about 1 GPa, and aged them: it put a vacancy (neutral, and +2) or a proton at each O, or a hydride beside each metal atom, relaxed, undid that and relaxed again, and kept any form that was over 0.04 eV lower with no O–O or metal–metal bond. A wider search can still find lower ones. A sputtered or ALD film isn't made so, and its structure may differ.", "known_errors": "An initial-state shift can have the wrong sign beside a defect: in our first 450 or so defects, r²SCAN's hole added 0.4 to 1.0 eV at a hydroxyl, and took 0.3 to 1.0 eV from a metal with trapped electrons, 0.2 ± 0.1 from a hydride's metal and 0.1 ± 0.2 from an O beside a vacancy. Beside a charged defect that was alone, with no free carriers, the shifts would be roughly 0.2 eV higher for each positive charge and lower for each negative one, which can be 100% of them, and that isn't added. The few drawn atoms leave the zero of the shifts with a hole unsure by about 0.04 eV, or 8% of a shift of 0.5 eV. In five defects' cells, a cutoff of 600 eV or four k-points moved r²SCAN's shifts by at most 0.01 eV, or 2% of their mean size. Between gases, such shifts were within about 5% of those of PySCF with all electrons, though each metal had only two or three gases. No larger cell was tried, and no second code has repeated a film.", "lab_check": "Against hydroxyls' measured O 1s shifts in eight crystalline hydroxides and oxyhydroxides, r²SCAN's were 14% (0.16 eV) off on average, mostly too small, which passes our bar of 25%. LAK's and HSE06's were 12% off. In amorphous InGaZnO₄, ZnGa₂O₄ and ZnAl₂O₄, seven separations of O 1s from a metal's line, less the same in that metal's own oxide, were 92% (0.23 eV) off in r²SCAN, which misses that bar, though the sources themselves scatter by 0.1 to 0.3 eV. The shifts of metal–metal bonds in GaSe and InSe had the right sign and were 33% too small, but are too few for a test. No shift at a vacancy or a hydride was checked.", "series": "XPS shifts: single H atoms in oxygen vacancies in amorphous In–Ga–Zn oxide (In:Ga:Zn = 3:2:1)", "cell": {"name": "cell 8, site 107", "atoms_with_no_defect": "In36 Ga24 Zn12 O102", "side_Å": 13.08, "film's_density_g/cm³": 6.15}, "charge": "+1", "hydrogen_is": "H on metal", "metals_about_the_vacant_site_in_the_perfect_film": "InGaZn2", "atoms_within_4_Å_of_the_defect_or_described_below,_by_their_numbers_in_this_cell,_xyz_in_Å": "the vacant site: 0.32 0.05 -0.06; H 173: 0.00 0.00 0.00; Zn 62: -0.75 -0.90 1.43; In 17: -0.55 1.60 -0.88; Zn 65: 1.63 1.05 1.51; Ga 54: 0.89 -1.06 -2.28; O 89: 0.41 0.78 -2.61; O 91: 0.88 -2.40 -0.95; O 116: 0.28 2.54 0.92; O 140: 0.60 -0.18 2.64; O 106: -2.37 0.19 1.71; O 153: 3.18 0.02 0.87; O 115: -1.14 -1.43 -2.45; O 107: -2.58 1.28 -1.12; O 112: -1.75 -2.51 0.94; O 87: 2.84 -0.60 -2.16; In 35: -1.20 -3.07 -1.05; Ga 55: -3.52 0.52 0.32; Ga 57: 3.83 -0.92 -0.59; O 144: -0.43 3.55 -1.69; Ga 39: -0.79 3.10 2.32; O 130: 2.38 2.79 -2.05; In 18: -2.96 -0.21 -2.64", "about_this_form": ["The film doesn't go back once this defect is undone, so its changes include a lasting rearrangement."], "atoms": [{"line": "O 1s of atom 87", "is": "the most changed O within 4 Å", "neighbours_(and_how_many_O_each_metal_has)": "Ga at 1.88 Å (4 O), Ga at 2.01 Å (5 O), In at 2.13 Å (5 O), In at 2.48 Å (5 O)", "from_the_defect_Å": 3.34, "in_the_perfect_film": "Ga at 1.93 Å (4 O), Ga at 2.00 Å (5 O), In at 2.17 Å (5 O), In at 2.46 Å (5 O)", "moved_from_there_Å": 0.17, "initial-state_shift_in_r²SCAN_eV": 0.99, "of_which_the_change_from_the_perfect_film_eV": -0.37, "shift_with_the_hole_eV": {"r²SCAN": 0.9, "LAK": 0.92, "HSE06": 0.94}}, {"line": "Zn 2p of atom 62", "is": "the nearest metal to an H on metal", "neighbours": "O at 1.95, 1.96 and 1.97 Å; H at 1.85 Å; nearest metal Zn at 3.09 Å", "from_the_defect_Å": 1.85, "in_the_perfect_film": "O at 1.97, 1.98, 1.98 and 2.04 Å; nearest metal Zn at 2.96 Å", "moved_from_there_Å": 0.06, "initial-state_shift_in_r²SCAN_eV": 0.68, "of_which_the_change_from_the_perfect_film_eV": 0.56, "shift_with_the_hole_eV": {"r²SCAN": 0.38, "LAK": 0.36, "HSE06": 0.4}}], "other_atoms_within_4_Å": {"columns": "the atom (and its neighbours), its distance from the defect in Å, its initial-state shift in r²SCAN, and the change in that from the perfect film, in eV", "rows": ["In 17 (4 O and 1 H, was 5 O) 1.90 0.58 0.31", "Zn 65 (4 O, was 5 O) 2.28 0.43 0.52", "Ga 54 (5 O) 2.55 0.62 0.15", "O 89 (In2Ga2) 2.65 0.53 0.29", "O 91 (InGa2) 2.66 0.38 0.32", "O 116 (InGaZn2) 2.68 0.88 0.34", "O 140 (GaZn3) 2.71 0.34 0.35", "O 106 (InGaZn) 2.93 -0.17 0.03", "O 153 (Ga2Zn) 3.01 0.30 0.21", "O 115 (In3Ga) 3.06 0.58 0.06", "O 107 (In2Ga) 3.09 0.26 -0.08", "O 112 (In3Zn) 3.20 0.08 0.06", "In 35 (5 O) 3.46 -0.06 0.05", "Ga 55 (4 O) 3.57 -0.20 0.00", "Ga 57 (4 O) 3.68 0.36 -0.09", "O 144 (In2GaZn) 3.93 0.57 0.03", "Ga 39 (4 O) 3.96 0.33 0.11", "O 130 (In2Zn) 3.96 -0.14 -0.05", "In 18 (5 O, was 6 O) 3.97 0.87 0.19"]}, "initial-state_shifts_in_r²SCAN_of_the_cell's_101_O": {"mean_change_from_the_perfect_film_of_the_12_within_4_Å_eV": 0.1, "greatest_eV": {"here": 0.99, "at_the_same_sites_in_the_perfect_film": 1.36}, "number_over_+0.8_eV": {"here": 3, "at_the_same_sites_in_the_perfect_film": 2}}, "rough_addition_to_the_shifts_beside_the_defect_if_it_were_alone,_with_no_background_or_free_carriers,_as_a_point_charge_in_the_film's_calculated_static_permittivity_eV": 0.18, "mean_seconds_for_one_hole_on_16_vCPUs,_with_the_last_two_starting_from_r²SCAN's_orbitals": {"the start in PBEsol": 248, "r²SCAN": 350, "LAK": 454, "HSE06": 2616}, "run_times": ["r²SCAN ground state, with core levels and field gradients, in VASP, 2 runs (174 atoms): 703 to 797 s each on 16 vCPUs (AMD EPYC, Intel Xeon).", "single points with a core hole in r²SCAN, then LAK, then HSE06, in VASP, 2 runs (174 atoms): 3,486 to 3,856 s each on 16 vCPUs (AMD EPYC, Intel Xeon).", "LAK ground state, with core levels and field gradients, in VASP (174 atoms): 1,007 s on 16 vCPUs (AMD EPYC).", "HSE06 ground state, with core levels and field gradients, in VASP (174 atoms): 2,873 s on 16 vCPUs (AMD EPYC)."]}